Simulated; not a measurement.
{"formula": "Ir2NiGe", "space_group": "Fmmm", "property": "optical response and colour of a metal", "method": {"name": "r²SCAN", "program": "dft", "known_error": "In our tests on 21 metals, its reflectance near 633 nm missed the measured one by 4 percentage points in the median, but by 19 to 28 in copper, TiN and AuAl₂, and in an earlier test by 38 in VN."}, "notes": ["The spectrum is that of independent particles, without local fields or spin–orbit coupling. The free electrons' damping isn't calculated, but taken as 0.1 eV. The transitions between bands are smeared by 0.1 eV, and their lifetimes, which would smooth peaks and dips, are left out.", "A reflectance is a flat surface's at normal incidence, and the colour is that of its mirror reflection in daylight. They and ε are means over polarisations. The film is free-standing and has that mean ε, and the sunlight is AM1.5G. The sphere is far smaller than the wavelength, and a value for a range is a mean over photon energy. The dip is the lowest clear local minimum from 390 to 750 nm, and its place is only rough.", "The lowest plasmon is taken as the first energy at which ε₁ rises through zero with an ε₂ under 2, or under 5 if that zero is sharp."], "values": {"unscreened_plasma_energy_of_free_electrons_eV": 2.29, "least_unscreened_plasma_energy_over_polarisations_eV": 1.91, "polarisation_of_plasmon_and_onset": "along b", "lowest_plasmon_eV": null, "interband_onset_eV": null, "reflectance_percent": {"450 nm": 55, "550 nm": 56, "633 nm": 60, "650 nm": 62}, "permittivity_at_633_nm": {"ε1": -3.3, "ε2": 28}, "dip_in_reflectance": {"wavelength_nm": 450, "reflectance_percent": 55}, "interband_ε2": {"0.5 eV": 77, "0.75 eV": 67, "1 eV": 53, "1.25 eV": 52, "1.5 eV": 44, "2 eV": 26, "3 eV": 25, "5 eV": 8.8}, "plasmonic_quality_−ε1/ε2_at_633_nm": 0.12, "colour_CIELAB": {"L*": 80, "a*": 2, "b*": 0, "C*": 2}, "sunlight_absorbed_by_an_opaque_piece_percent": 38, "daylight_through_a_10_nm_film_percent": 17, "width_of_hyperbolic_range_eV": 0.0, "absorption_of_a_small_sphere_in_water_um2_per_um3": {"400 to 700 nm": 10, "700 to 1350 nm": 3.1}, "mean_interband_ε2_from_800_to_2500_nm": 59}, "structure": {"cell": {"a": 6.98, "b": 7.715, "c": 7.851}, "sites": [["Ir", "8f", 0.25, 0.25, 0.25], ["Ir", "8g", 0.1965, 0, 0], ["Ni", "8h", 0, 0.2919, 0], ["Ge", "8i", 0, 0, 0.269]], "relaxed_in": "r²SCAN", "starting_structure": "a calculated one from the Alexandria database"}, "ground_state": {"method": "r²SCAN", "program": "dft", "energy_above_hull_meV_per_atom": 87, "magnetic_order": "none"}, "notes_on_the_results": {"notes": ["The free electrons' plasma energy is 2.29 eV (1.9 along a, 2.7 along b and 2.2 along c). The plasmon is given for light polarised along b, where the crystal conducts best. That polarisation's ε₁ first rises through zero at 0.39 eV, but with an ε₂ of 89 that is too damped to count as a plasmon. That polarisation has no plasmon up to 24 eV.", "For light polarised along b, the ε₂ of the transitions between bands is already over 1 at 0.3 eV, the lowest energy that is looked at, so no onset is given.", "At 633 nm, by axis, ε is −7.7 + 36i along a, 1.3 + 27i along b and −3.6 + 20i along c. Depending on the polarisation, it reflects 66% along a, 58% along b and 57% along c, a contrast of 9 points.", "The absorption of a small sphere of it in water has no strong, clear peak between 0.5 and 5 eV, but rises to 56 μm² per μm³ by 5 eV. The sphere's plasmon needs ε₁ near −3.5 and a small ε₂.", "From 1.30 eV to 2.98 eV, ε₁ is negative for one polarisation and positive for another, and that is the widest of several such stretches. But to count as hyperbolic it has to be larger in size than ε₂ in both, and no such range is 0.05 eV wide. Within that stretch it comes nearest at 2.65 eV, where ε is −7.0 + 21i along a, 1.3 + 27i along b and 6.6 + 19i along c.", "The remaining notes are on the crystal's structure and ground state.", "Spin–orbit coupling takes the ground state's density of states at the Fermi level from 0.66 to 0.51 per eV per atom."]}, "run_times": {"this_property": ["r²SCAN single point with independent-particle optics (8 atoms, 600 k-points, 132 bands, k·p interpolation between the k-points): 2.7 min on 4 vCPUs (Intel Xeon)."]}}